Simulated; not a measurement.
{"formula": "Rb3CaPb2Cl9", "space_group": "P-3m1", "property": "band gap", "method": {"name": "HSE06, without phonons or spin–orbit coupling, but for the values that name the coupling", "program": "dft", "known_error": "In our tests on ten halides of Tl or Pb, HSE06 without spin–orbit coupling missed the measured gap by 0.3 eV on average, either way."}, "notes": ["The change that spin–orbit coupling makes to the gap is from HSE06 made self-consistent with it.", "In our tests on five halides of Tl or Pb, HSE06's gap with the coupling was 0.4 to 1.0 eV narrower than the measured one."], "structure": {"cell": {"a": 7.782, "c": 9.65}, "sites": [["Rb", "1a", 0, 0, 0], ["Rb", "2d", "1/3", "2/3", 0.3546], ["Ca", "1b", 0, 0, 0.5], ["Pb", "2d", "1/3", "2/3", 0.8287], ["Cl", "3e", 0.5, 0, 0], ["Cl", "6i", 0.1629, 0.8371, 0.6576]], "relaxed_in": "r²SCAN+rVV10", "starting_structure": "a calculated one from the Alexandria database"}, "values": {"band_gap_eV": 4.22, "gap_type": "direct", "valence_top_at": "Γ", "conduction_bottom_at": "Γ", "least_direct_gap_eV": 4.22, "band_gap_with_spin_orbit_eV": 3.19, "least_direct_gap_with_spin_orbit_eV": 3.19}, "ground_state": {"method": "r²SCAN+rVV10", "program": "dft", "energy_above_hull_meV_per_atom": 74, "band_gap_eV": 3.78, "band_gap_with_spin_orbit_eV": 2.75, "magnetic_order": "none"}, "run_times": {"this_property": ["HSE06 single point with band energies (15 atoms, 18 k-points, bands at 1 k-point): 26 s on 16 vCPUs (Intel Xeon).", "HSE06 single point (15 atoms, 9 k-points): 13 s on 16 vCPUs (Intel Xeon).", "HSE06+SOC single point (15 atoms, 9 k-points): 49 s on 16 vCPUs (Intel Xeon).", "Together these used 23 vCPU-minutes."]}}